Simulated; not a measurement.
{"fragment": "Zn", "formula": "Zn", "covered_by": "Zn*, 25 in the cell, or 15.7 a nm²", "face": "Ru(0001)", "about": "Part of a network of reactions for the thermal atomic layer deposition of Ru on itself. The slab was cut from the crystal at rev-vdW-DF2's lattice (a = 2.711, c = 4.276 Å), and is 6.4 Å thick, with its lowest 50% of atoms held. In rev-vdW-DF2's tests of this slab with Cl, CO and an adatom, a finer k-mesh than the energies' moved an energy of adsorption by up to 0.01 eV (0.5%), a wider cell (where the site was the same) by 0.01 eV (0.6%), and more held layers by 0.07 eV (3.3%), where the percentages are of those energies' mean size.", "method": "Plane-wave PAW DFT in our DFT code. rev-vdW-DF2 made the structures and vibrations, from starts that learned potentials proposed, and r²SCAN+rVV10, optB88-vdW and RPBE are single points on those structures. optB88-vdW is close kin to rev-vdW-DF2, so their agreement shows little. RPBE has no dispersion, so it binds large fragments too weakly, to the slab and to each other. A star marks what is adsorbed. Energies are electronic, with no zero-point energy unless they say so. PET-MAD ran with D3 dispersion. The slab is Ru100, with its lowest 50 atoms held, in a cell of 1.59 nm² by 22.5 Å, with a dipole correction. Its k-mesh is 2×2 shifted for structures and 3×3 shifted for energies, which are extrapolated from a Gaussian smearing of 0.2 eV. Each energy had a search for lower electronic states. rev-vdW-DF2's also tested for a magnet, and the other methods have spin only where it found one. In a bond or a structure the slab's atoms are marked (s) and the layer's (l), and z is from the slab's highest atom under the layer alone. Atoms count as bonded within 1.22 times the sum of their covalent radii plus 0.1 Å, and hollows of different stacking aren't told apart. Wavenumbers are with the slab held still, so by the reduced mass the stretch of a bond to one of its atoms is too low, by up to about half where that atom is much the lighter. The layer is held still too, so the stretch of a heavy atom's bond to one of its light atoms can be several times too low. The layer serves as the surface. Its atoms stay near their places in the lowest arrangement found in which all touch the slab, and none of the slab's moves by over about 1.8 Å. Each energy is taken against that layer alone. Whatever the equation names is added to the whole layer. Whether such a layer would form, or last at a process's temperature, isn't tested here.", "the_layer_alone_in_rev-vdW-DF2": {"copies_by_their_bonds": {"Zn to 3 Ru": 25}, "contacts_of_bonding_length_between_copies": {"Zn–Zn": 75}}, "known_errors": ["Against 9 binding energies of H, O and small molecules on Ru, Rh and Ir, derived from measurements, the mean absolute error was 0.33 eV (29% of the mean size) in rev-vdW-DF2, 0.49 (43%) in r²SCAN+rVV10, 0.33 (29%) in optB88-vdW and 0.29 (25%) in RPBE. In rev-vdW-DF2, all of them were too strong. RPBE's error is mostly that of NH₃ and two alkanes, which it binds too weakly or not at all. In rev-vdW-DF2, 7 differences between them of over 0.2 eV (0.61 on average) were 25% off, and 100% had the right sign. So rev-vdW-DF2 missed our pass mark (0.2 eV and 25%, with differences under 50% off and 85% right in sign). Trends between faces are barely tested. No measured case had a halogen, a precursor or a large ligand, or was on Mo or a compound.", "That check is of clean faces. Among spectators only two values were checked, water's binding among O on Ru and CO's barrier to burning among O on Rh (with 0.44 of a layer, against the measured 0.5), and the mean absolute error was 0.18 eV (20% of the mean size) in rev-vdW-DF2, 0.33 (37%) in r²SCAN+rVV10, 0.18 (21%) in optB88-vdW and 0.27 (30%) in RPBE. These are too few for a pass.", "A lower arrangement may exist. A fragment that is no step's reactant has seldom had such a start.", "Of 161 random states and tops on covered faces, a search twice as long from another seed found one lower by over 0.1 eV for 29 (18%), by 1.12 eV at most, and only a higher one for 25. It found one for 1 of the 2 that had none.", "In 14 random cases with no spin in the narrower cells, VASP's r²SCAN+rVV10 gave the saddles' heights over their two ends within 0.008 eV of this program's on average (1.0% of their mean size), and 0.04 eV at worst."], "search": "The learned potential PET-MAD relaxed 32 starts. Another learned potential relaxed the lowest again, with more starts. DFT relaxed 2 of the proposed structures.", "reaction": "Zn(g) → Zn*", "its_energy_eV": {"covered": {"rev-vdW-DF2": -0.57, "r²SCAN+rVV10": -0.95, "optB88-vdW": -0.55, "RPBE": -0.16, "range": "0.79 eV, 142% of their mean size (0.40 eV without RPBE)", "signs": "agree"}, "clean": {"rev-vdW-DF2": -1.64, "r²SCAN+rVV10": -2.07, "optB88-vdW": -1.59, "RPBE": -1.18}}, "rise_from_the_clean_face_eV": {"rev-vdW-DF2": 1.08, "r²SCAN+rVV10": 1.12, "optB88-vdW": 1.04, "RPBE": 1.02, "range": "0.10 eV, 9% of their mean size (0.08 eV without RPBE)", "signs": "agree"}, "in_rev-vdW-DF2": {"bonded": "Zn to 3 Zn", "bonded_on_the_clean_face": "Zn to 3 Ru", "bonds_to_the_slab_Å": {"Zn1–Zn(l)": [2.58, 2.58, 2.58]}, "bader_charge_e": 0.06, "work_function_eV": {"the_layer_alone": 4.74, "with_it": 4.54}, "wavenumbers_cm-1": "61 61 105", "structure_Å": "Zn1 0.00 0.00 4.14; Zn(l) -1.45 -0.84 2.17; Zn(l) 0.00 1.67 2.17; Zn(l) 1.45 -0.84 2.17"}, "notes": ["Some of the clean face's values are from a cell of another width."], "run_times": ["a search for a fragment's layers with the learned potential PET-MAD (129 atoms): 1,921 s on 16 vCPUs (Intel Xeon).", "anneals by molecular dynamics, and relaxations with a learned potential, and not DFT (125 atoms): 133 s on one shared H100.", "relaxations with a learned potential, and not DFT, 2 runs (125 to 126 atoms): 1 to 2 s each on one shared H100.", "rev-vdW-DF2 relaxation of a slab in our DFT code, 4 runs (125 to 126 atoms): 80 to 199 s each on 16 vCPUs (AMD EPYC, Intel Xeon).", "rev-vdW-DF2 single point on a slab in our DFT code, with a search for lower electronic states, 3 runs (125 to 126 atoms): 55 to 1,075 s each on 16 vCPUs (AMD EPYC).", "a search for a fragment's poses with the learned potential PET-MAD (126 atoms): 80 s on 16 vCPUs (Intel Xeon).", "r²SCAN+rVV10 single point on a slab in our DFT code, with a search for lower electronic states, 2 runs (125 to 126 atoms): 321 to 325 s each on 16 vCPUs (AMD EPYC).", "optB88-vdW single point on a slab in our DFT code, with a search for lower electronic states, 2 runs (125 to 126 atoms): 103 to 142 s each on 16 vCPUs (AMD EPYC, Intel Xeon).", "RPBE single point on a slab in our DFT code, with a search for lower electronic states, 2 runs (125 to 126 atoms): 178 to 303 s each on 16 vCPUs (Intel Xeon).", "rev-vdW-DF2 force constants of an adsorbate by finite differences in our DFT code (126 atoms): 478 s on 16 vCPUs (Intel Xeon)."]}